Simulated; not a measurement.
{"formula": "ScAuAl2", "space_group": "Cmcm", "property": "orbital make-up of the electronic states", "method": {"name": "r²SCAN, with Löwdin's projections of the states", "program": "our DFT code", "known_error": "In our tests on 61 crystals, our DFT code and VASP agreed within 0.05 eV on a centre and 1 point on a share nine times in ten, but another choice of orbitals often changes a share by 10 to 60% of itself, and typically moves a centre by 0.1 eV, or by 0.3 for an early metal's d and 0.7 for a metal's p."}, "notes": ["Our DFT code projects the states on free atoms' orbitals, made orthogonal by Löwdin's method, and our own script averages over energy, so counts and shares are approximate.", "A shell's centre is the mean energy of the middle 80% of its filled states, over all its element's atoms, and its marks are the means around their 10% and 90% points. Its count includes its share of the bonds, so a formally empty shell has one too.", "Energies are from the Fermi level, and states are counted down to −12 eV, or −17 for Sc 3d and Al 3p. A shell may have gaps between its marks, so its centre is a mean and needn't be a level. Weight in a distant band can pull a mark far out, and the centre too.", "Densities of states are of both spins, and are converged to about 5%, except beside narrow peaks and in dips. Those at the Fermi level are averaged over about 0.1 eV, so beside a steep edge they take in its tail.", "The rest of the states lies in shells that aren't named, such as most elements' outer s, or in no orbital, as between the atoms. Most metals' empty p shells aren't projected on, so their neighbours' counts and shares take in part of that weight.", "The d shell of Sc is wide enough to take in part of the neighbours' states, so its weight in the filled states and at the Fermi level can be too high.", "These states are calculated without spin–orbit coupling, which would split Au 5d."], "values": {"filled_shells": {"Sc 3d": {"electrons_per_atom": 1.9, "centre_eV": -2.2, "lower_mark_eV": -6.5, "upper_mark_eV": -0.4}, "Au 5d": {"electrons_per_atom": 9.5, "centre_eV": -6.37, "lower_mark_eV": -7.3, "upper_mark_eV": -5.0}, "Al 3p": {"electrons_per_atom": 2.5, "centre_eV": -3.75, "lower_mark_eV": -7.8, "upper_mark_eV": -1.1}}, "states_at_the_fermi_level_per_eV_per_atom": 0.32, "mean_states_per_eV_per_atom_in_ranges_from_the_fermi_level": {"−1.5 to 0 eV": 0.34, "−0.3 to 0 eV": 0.26, "0 to 0.3 eV": 0.51, "0 to 1.5 eV": 0.63}, "shares_at_the_fermi_level_percent": {"Sc 3d": 54, "Al 3p": 28, "Au 5d": 5, "the rest": 13}, "states_at_the_fermi_level_per_eV_per_atom_of_its_element": {"Sc 3d": 0.69, "Au 5d": 0.064, "Al 3p": 0.17}}, "structure": {"cell": {"a": 4.255, "b": 9.955, "c": 6.726}, "sites": [["Sc", "4c", 0, 0.0742, 0.25], ["Au", "4c", 0, 0.7904, 0.25], ["Al", "8f", 0, 0.3709, 0.0502]], "relaxed_in": "r²SCAN", "starting_structure": "a calculated one from the Alexandria database"}, "ground_state": {"method": "r²SCAN", "program": "our DFT code", "energy_above_hull_meV_per_atom": 5, "magnetic_order": "none"}, "notes_on_the_results": {"notes": ["Within 1.5 eV of the Fermi level the density of states, per eV and atom and averaged over about 0.1 eV, is highest (0.80) at +1.10 eV. Within 1.5 eV of the Fermi level it is lowest (0.24) at −0.30 eV."]}, "run_times": {"this_property": ["Our DFT code, r²SCAN single point with density of states (8 atoms, 486 k-points, 2,890-point k-mesh for the density of states): 21 s on 16 vCPUs (AMD EPYC)."]}}